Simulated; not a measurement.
{"formula": "Y2CuAs", "space_group": "Amm2", "property": "magnetic moments under pressure", "method": {"name": "r²SCAN, from cells of slightly less and more volume with the shape and atoms relaxed, at 0 K", "program": "dft", "known_error": "In our tests of r²SCAN on three strongly magnetic metals, the net moment's fall with pressure was within 12% of the measured one in two of them, but three times too small in YFe₂, and in 29 crystals whose d ln m/d ln V was 1 or more, another meta-GGA found no magnetic order in half, and typically differed by a factor of two in the rest."}, "notes": ["The remaining notes are on the crystal's structure and ground state.", "r²SCAN can give a metal moments that are too large, or that the real one lacks, and can choose the wrong order."], "caution": "The crystal's structure or ground state is in some doubt; see the notes after the results.", "structure": {"cell": {"a": 4.051, "b": 4.029, "c": 10.791}, "sites": [["Y", "2a", 0, 0, 0], ["Y", "2b", 0.5, 0, 0.2863], ["Cu", "2a", 0, 0, 0.7197], ["As", "2b", 0.5, 0, 0.57]], "relaxed_in": "r²SCAN", "starting_structure": "a calculated one from the Alexandria database"}, "values": {"log_moment_slope_with_log_volume": 0.08, "hydrostatic_bulk_modulus_GPa": 83.9}, "ground_state": {"method": "r²SCAN", "program": "dft", "energy_above_hull_meV_per_atom": 94, "magnetic_order": "ferromagnetic", "kind_of_order_is_decided_in_this_method": false}, "notes_on_the_results": {"notes": ["With 2% less and more volume (steps of 0.02 in ln V), and the shape and atoms relaxed, in the same magnetic order, the pressure changes by +1.75 and −1.61 GPa, which is a bulk modulus of 83.9 GPa. Each 1% of volume changes a by 0.31%, b by 0.35% and c by 0.34%.", "The integral of the spin density's size, which is 0.26 μB per atom, changes by −0.16% when squeezed and by +0.15% when stretched, so d ln m/d ln V is 0.08. The net moment doesn't change.", "The remaining notes are on the crystal's structure and ground state.", "The magnetic order is undecided, since the lowest states are too close to rank with confidence."]}, "run_times": {"this_property": ["r²SCAN relaxation in a fixed cell, 6 runs (4 atoms, 2,304 k-points, spin-polarised): from 42 s (1 step) to 2.5 min (4 steps) on 16 vCPUs (Intel Xeon), summing to 7.7 min."]}}